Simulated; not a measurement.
{"formula": "Ca3Mn2O6", "space_group": "I4/mmm", "property": "surface energy and band edges", "of": {"face": "(0 0 1)", "terminations": ["Mn, with 2 O at 0.26 Å beneath it as cut", "Ca, with O at 0.25 Å beneath it as cut"]}, "method": {"name": "r²SCAN+U (U = 1.7 eV on Mn) on a slab, with HSE06 for the band edges that are marked so", "program": "dft", "known_error": "Magnets with a gap are untested, and on ten faces of other crystals ionisation energies were on average 0.8 eV too low in r²SCAN and 0.4 eV off in HSE06, and up to 1.7 and 1.1 too low. No slab in those tests had a U."}, "notes": ["The slab was started in the crystal's magnetic order, and no other was tried at the face.", "The band edges are the crystal's own, and leave out the face's states in the gap, which either side may hold.", "The moments are sizes, for each element's outermost atoms, however deep those lie. Each is within a sphere whose radius is about 0.4 of its atom's shortest bond, so a change in that bond at the face changes the value by that alone.", "The cut breaks 28.7 Ca–O (2.74 Å) and 7.2 Mn–O (2.00 Å) bonds per nm², for the two new faces together.", "The slab's two sides differ, so its energy and stress are their means, and any pair of numbers is in the order of the terminations.", "In the slab's middle, the orbitals that have a U started from the crystal's own filling. Near its faces they went on from a thinner slab's, which had started from that too. The free atoms were slightly shaken. The outer ions' other fillings weren't searched, and one may lie lower.", "The slab is bare and stoichiometric. A learned potential (PET-OMat) chose its cut and starting positions, from which r²SCAN+U relaxed it, with its middle held. A reconstruction may have been missed.", "The remaining notes are on the crystal's structure and ground state.", "In our tests on oxides, the gap in r²SCAN with a U missed measured ones by 0.5 eV on average, and was about as often too wide as too narrow.", "r²SCAN+U can choose the wrong magnetic order, or give one to a crystal that really has none."], "caution": "Some of these results are doubtful; see the notes after them.", "values": {"mean_surface_energy_J_per_m2": 1.12, "ionisation_energy_eV": [4.15, 3.37], "electron_affinity_eV": [2.78, 2.0], "ionisation_energy_hse06_eV": [4.62, 4.04], "electron_affinity_hse06_eV": [1.81, 1.23], "empty_surface_states_below_conduction_bottom_eV": 0.42, "mean_tensile_surface_stress_averaged_over_directions_N_per_m": 1.7, "outer_atoms_move_out_from_slab_middle_A": [{"Mn": -0.1}, {"Ca": -0.1}], "moment_within_spheres_of_topmost_atoms_μB": [{"Mn": 3.15}, {"Mn": 3.06}], "their_moment_within_spheres_in_the_crystal_μB": [{"Mn": 3.06}, {"Mn": 3.06}]}, "structure": {"cell": {"a": 3.733, "c": 19.165}, "sites": [["Ca", "2a", 0, 0, 0], ["Ca", "4e", 0, 0, 0.1854], ["Mn", "4e", 0, 0, 0.4056], ["O", "4e", 0, 0, 0.3014], ["O", "8g", 0, 0.5, 0.0809]], "relaxed_in": "r²SCAN+U (U = 1.7 eV on Mn)", "starting_structure": "a calculated one from the Alexandria database", "slab": {"atoms": 66, "thickness_A": 28.7, "surface_cell": {"a": 5.28, "b": 5.28, "gamma": 90.0}}}, "ground_state": {"method": "r²SCAN+U", "program": "dft", "energy_above_hull_meV_per_atom": 62, "magnetic_order": "antiferromagnetic"}, "notes_on_the_results": {"notes": ["Relaxed in a learned potential, the crystal itself gains a little by distorting, which may have lowered this surface energy by up to 0.06 J/m².", "In HSE06 the crystal and the slab may have their open shells in different states, so its band edges are less sure.", "Another cut of this face gives 1.11 J/m².", "The remaining notes are on the crystal's structure and ground state.", "Another structure of this formula, one built by analogy in space group R-3c, lies 52 meV per atom below the crystal."]}, "run_times": {"this_property": ["The learned potential PET-OMat, first guess at the structure, which DFT may not use (22 atoms): 15 s on 4 vCPUs (AMD EPYC).", "The learned potential PET-OMat, screening and relaxations of candidate slabs, 4 runs: from 2.4 min (at most 96 atoms, 1 face) to 8.2 min (at most 96 atoms, 9 faces) on 16 vCPUs (AMD EPYC), summing to 16 min.", "r²SCAN+U relaxation in a fixed cell, 15 runs (spin-polarised): from 45 s (22 atoms, 48 k-points, 6 steps) to 11 min (132 atoms, 6 k-points, cell with vacuum, 9 steps) on 16 vCPUs (Intel Xeon), summing to 65 min.", "r²SCAN+U single point, 3 runs (22 atoms, spin-polarised): from 49 s (48 k-points) to 51 s (63 k-points) on 4 vCPUs (Intel Xeon), summing to 2.5 min.", "r²SCAN+U single point, 19 runs (spin-polarised): from 24 s (22 atoms, 120 k-points) to 15 min (132 atoms, 6 k-points, cell with vacuum) on 16 vCPUs (Intel Xeon), summing to 62 min.", "r²SCAN+U single point (132 atoms, 40 k-points, spin-polarised, cell with vacuum): 56 min on 32 vCPUs (Intel Xeon).", "r²SCAN+U single point with band energies, 5 runs (spin-polarised, cell with vacuum): from 5.4 min (66 atoms, 16 k-points, bands at 38 k-points) to 17 min (132 atoms, 12 k-points, bands at 17 k-points) on 16 vCPUs (Intel Xeon), summing to 60 min.", "r²SCAN+U single point with band energies (22 atoms, 36 k-points, bands at 1 k-point, spin-polarised): 24 s on 4 vCPUs (Intel Xeon).", "HSE06 single point with band energies (22 atoms, 36 k-points, bands at 2 k-points, spin-polarised): 68 s on 16 vCPUs (Intel Xeon).", "HSE06 single point (66 atoms, 6 k-points, spin-polarised, cell with vacuum): 1.8 h on 32 vCPUs (Intel Xeon).", "HSE06 single point, 2 runs (44 atoms, 9 k-points, spin-polarised, cell with vacuum): 17 to 50 min each on 16 vCPUs.", "HSE06 single point, unfinished (88 atoms, 6 k-points, spin-polarised, cell with vacuum): 5.0 h on 32 vCPUs (Intel Xeon).", "Together these used 321 vCPU-hours.", "These runs were for 5 cuts of its faces together."]}}